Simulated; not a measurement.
{"formula": "AlH2P3O10·2H2O", "space_group": "P2/c", "property": "band gap", "method": {"name": "HSE06, without phonons or spin–orbit coupling, but for the values that name the coupling", "program": "dft"}, "notes": ["The remaining notes are on the crystal's structure and ground state.", "A real form can lie above another if it is made at high pressure or temperature. DFT can also misrank two forms, as r²SCAN puts rutile above anatase, and hcp Co above bcc."], "structure": {"cell": {"a": 7.781, "b": 4.854, "c": 11.622, "beta": 96.88}, "sites": [["Al", "2a", 0, 0, 0], ["H", "4g", 0.2995, 0.0876, 0.3762], ["H", "4g", 0.4946, 0.3707, 0.1339], ["H", "4g", 0.4755, 0.0565, 0.8627], ["P", "2e", 0, 0.759, 0.25], ["P", "4g", 0.2244, 0.4949, 0.0968], ["O", "4g", 0.0711, 0.0807, 0.8548], ["O", "4g", 0.1487, 0.4381, 0.718], ["O", "4g", 0.1429, 0.3091, 0.5062], ["O", "4g", 0.1917, 0.1953, 0.0723], ["O", "4g", 0.4206, 0.4493, 0.623], ["O", "4g", 0.4107, 0.1131, 0.3481]], "relaxed_in": "r²SCAN+rVV10", "starting_structure": "a measured one from the Crystallography Open Database"}, "values": {"band_gap_eV": 7.78, "gap_type": "direct", "valence_top_at": "Γ", "conduction_bottom_at": "Γ", "least_direct_gap_eV": 7.78, "band_gap_with_spin_orbit_eV": 7.78}, "ground_state": {"method": "r²SCAN+rVV10", "program": "dft", "energy_above_hull_meV_per_atom": 9, "band_gap_eV": 6.46, "magnetic_order": "none"}, "notes_on_the_results": {"notes": ["Spin–orbit coupling doesn't change the gap in r²SCAN on this structure, and so is taken not to change HSE06's.", "The remaining notes are on the crystal's structure and ground state.", "The crystal lies 9 meV per atom above another structure of this formula, one built by analogy with a form of ScH₆P₃O₁₂, in space group R3c."], "on_the_method": {"known_error": "In our tests on 19 crystals other than halides to which it gave over 6 eV, HSE06 missed the measured gap, mostly an edge of absorption, by 0.65 eV on average, and was usually too narrow."}}, "run_times": {"this_property": ["HSE06 single point with band energies (44 atoms, 18 k-points, bands at 6 k-points): 33 s on 16 vCPUs (AMD EPYC).", "r²SCAN single point (44 atoms, 24 k-points): 9 s on 4 vCPUs (AMD EPYC).", "r²SCAN single point (44 atoms, 96 k-points): 17 s on 16 vCPUs (AMD EPYC).", "r²SCAN single point with band energies, 2 runs (44 atoms, 24 k-points): 8 s (bands at 5 k-points) and 17 s (bands at 64 k-points) on 16 vCPUs (AMD EPYC).", "r²SCAN+SOC single point with band energies (44 atoms, 24 k-points, with a search for the band edges over many further k-points): 23 s on 16 vCPUs (AMD EPYC).", "Together these used 27 vCPU-minutes.", "Of these, the runs added for a study of the band edges with spin–orbit coupling (methods run: r²SCAN, r²SCAN+SOC) used 18 vCPU-minutes.", "A calculation may also rest on runs that weren't added for it."]}}